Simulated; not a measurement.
{"material": "amorphous Sr₀.₇Si₀.₃O₀.₇₉N₀.₃₄ on GaN", "family": "amorphous insulators on GaN and silicon carbide", "design": {"channel": "GaN", "host": "Sr", "guest": "Si", "share": 0.3, "nitrogen": 0.3}, "what": "one periodic stack of amorphous Sr₀.₇Si₀.₃O₀.₇₉N₀.₃₄ and GaN(0001), with two interfaces", "formula": "Ga120Sr37H18N140O48Si16", "method": "Quenched from the melt with the learned potential PET-MAD, and partly relaxed in r²SCAN with the channel's inner planes held. The barriers use this stack's line-up, HSE06 edges for the channel, and dielectric-dependent PBE0 edges for the vibrating glass. The channel is two mirrored halves, whose backs are capped with hydrogen and face each other across a gap.", "check_against_measurements": {"summary": "Barriers for holes were compared with 18 photoemission values from three groups, mostly of simple oxides on GaN. A change of insulator within one group's values was 0.63 eV off, against 1.03 eV for predicting no change, but among the metal oxides alone it was hardly better than predicting no change. Barriers for electrons failed the same check (1.6 eV off, no better than no change), and oxynitrides, the interface's own dipole and the other properties are unchecked.", "properties": {"barrier for holes": {"bar": "missed, with an error in a change of 0.63 eV, where 0.5 was allowed and predicting no change gives 1.03", "least_change_taken_as_resolved": "0.65 eV"}}, "failed": {"barrier for electrons": "an error in a change of 1.63 eV, against a bar of 0.50 and 1.60 for predicting no change"}}, "known_limit": "Against 12 measured cases on GaN and SiC, ten of this method's conduction edges were within about 0.8 eV, as often high as low. MgO's was about 3 eV too low, and that of an oxide of Al and Ti 1.5 eV too high. So a change in the barrier for electrons between insulators was no better than predicting none.", "caveats": ["By our own rule, a cell is partly crystallised if its cations' strongest Bragg peak is over half a perfect crystal's. Glassy ones have 0.15 to 0.4 of it, and some lie between.", "The hybrid's gaps of these glasses can miss those of real films by about 2 eV either way. Silica's is 9.9 eV against a measured 8.9 (Afanas'ev and Stesmans, 2000), and MgO's barriers on GaN are 2.3 eV for holes and 0.1 for electrons, against a measured 1.2 and 2.8 (Supardan and colleagues, 2019)."], "quench_ps": 13.8, "partly_crystallised": false, "strongest_bragg_peak_of_the_cations": 0.21, "barriers_ev": {"electrons": 1.188, "holes": -0.391}, "r2scan_gap_at_one_k_point_ev": 0.48, "largest_force_left_ev_angstrom": 0.579, "structure_from_learned_potential": {"lattice_angstrom": [[9.567, 5.524, 0.0], [-9.567, 5.524, 0.0], [0.0, 0.0, 50.255]], "sites_fractional": [["Ga", 0.0088, 0.4992, 0.5639], ["Ga", 0.1722, 0.8373, 0.5601], ["Ga", 0.9967, 0.0008, 0.5593], ["Ga", 0.1808, 0.3291, 0.5609], ["Ga", 0.3415, 0.6721, 0.5589], ["Ga", 0.3315, 0.166, 0.5522], ["Ga", 0.4998, 0.497, 0.5479], ["Ga", 0.661, 0.8326, 0.5505], ["Ga", 0.5106, 0.0097, 0.5609], ["Ga", 0.6698, 0.3211, 0.5613], ["Ga", 0.8299, 0.6603, 0.5622], ["Ga", 0.8379, 0.168, 0.5478], ["N", 0.1685, 0.6649, 0.5481], ["N", 0.3397, 0.0025, 0.5458], ["N", 0.1639, 0.1618, 0.5437], ["N", 0.3331, 0.5001, 0.5448], ["N", 0.4999, 0.8414, 0.5444], ["N", 0.5054, 0.3312, 0.5457], ["N", 0.6687, 0.6672, 0.5456], ["N", 0.8316, 0.9957, 0.5437], ["N", 0.671, 0.167, 0.543], ["N", 0.8372, 0.4953, 0.5493], ["N", 0.997, 0.8302, 0.5481], ["N", 0.0114, 0.3347, 0.5486], ["Ga", 0.1659, 0.6664, 0.5078], ["Ga", 0.3337, 0.998, 0.5063], ["Ga", 0.165, 0.166, 0.5054], ["Ga", 0.33, 0.5003, 0.5055], ["Ga", 0.4977, 0.8349, 0.5055], ["Ga", 0.5017, 0.3308, 0.5049], ["Ga", 0.6703, 0.6679, 0.5047], ["Ga", 0.835, 0.9989, 0.5041], ["Ga", 0.6636, 0.1662, 0.5049], ["Ga", 0.8344, 0.499, 0.5085], ["Ga", 0.0001, 0.8328, 0.508], ["Ga", 0.0049, 0.3381, 0.5064], ["N", 0.0, 0.5, 0.4939], ["N", 0.1667, 0.8333, 0.4939], ["N", 0.0, 0.0, 0.4939], ["N", 0.1667, 0.3333, 0.4939], ["N", 0.3333, 0.6667, 0.4939], ["N", 0.3333, 0.1667, 0.4939], ["N", 0.5, 0.5, 0.4939], ["N", 0.6667, 0.8333, 0.4939], ["N", 0.5, 0.0, 0.4939], ["N", 0.6667, 0.3333, 0.4939], ["N", 0.8333, 0.6667, 0.4939], ["N", 0.8333, 0.1667, 0.4939], ["Ga", 0.0, 0.5, 0.4549], ["Ga", 0.1667, 0.8333, 0.4549], ["Ga", 0.0, 0.0, 0.4549], ["Ga", 0.1667, 0.3333, 0.4549], ["Ga", 0.3333, 0.6667, 0.4549], ["Ga", 0.3333, 0.1667, 0.4549], ["Ga", 0.5, 0.5, 0.4549], ["Ga", 0.6667, 0.8333, 0.4549], ["Ga", 0.5, 0.0, 0.4549], ["Ga", 0.6667, 0.3333, 0.4549], ["Ga", 0.8333, 0.6667, 0.4549], ["Ga", 0.8333, 0.1667, 0.4549], ["N", 0.1667, 0.6667, 0.4422], ["N", 0.3333, 1.0, 0.4422], ["N", 0.1667, 0.1667, 0.4422], ["N", 0.3333, 0.5, 0.4422], ["N", 0.5, 0.8333, 0.4422], ["N", 0.5, 0.3333, 0.4422], ["N", 0.6667, 0.6667, 0.4422], ["N", 0.8333, 1.0, 0.4422], ["N", 0.6667, 0.1667, 0.4422], ["N", 0.8333, 0.5, 0.4422], ["N", 0.0, 0.8333, 0.4422], ["N", 1.0, 0.3333, 0.4422], ["Ga", 0.1667, 0.6667, 0.4033], ["Ga", 0.3333, 1.0, 0.4033], ["Ga", 0.1667, 0.1667, 0.4033], ["Ga", 0.3333, 0.5, 0.4033], ["Ga", 0.5, 0.8333, 0.4033], ["Ga", 0.5, 0.3333, 0.4033], ["Ga", 0.6667, 0.6667, 0.4033], ["Ga", 0.8333, 1.0, 0.4033], ["Ga", 0.6667, 0.1667, 0.4033], ["Ga", 0.8333, 0.5, 0.4033], ["Ga", 0.0, 0.8333, 0.4033], ["Ga", 1.0, 0.3333, 0.4033], ["N", 0.0, 0.5, 0.3905], ["N", 0.1667, 0.8333, 0.3905], ["N", 0.0, 0.0, 0.3905], ["N", 0.1667, 0.3333, 0.3905], ["N", 0.3333, 0.6667, 0.3905], ["N", 0.3333, 0.1667, 0.3905], ["N", 0.5, 0.5, 0.3905], ["N", 0.6667, 0.8333, 0.3905], ["N", 0.5, 0.0, 0.3905], ["N", 0.6667, 0.3333, 0.3905], ["N", 0.8333, 0.6667, 0.3905], ["N", 0.8333, 0.1667, 0.3905], ["Ga", 0.0, 0.5, 0.3516], ["Ga", 0.1667, 0.8333, 0.3516], ["Ga", 0.0, 0.0, 0.3516], ["Ga", 0.1667, 0.3333, 0.3516], ["Ga", 0.3333, 0.6667, 0.3516], ["Ga", 0.3333, 0.1667, 0.3516], ["Ga", 0.5, 0.5, 0.3516], ["Ga", 0.6667, 0.8333, 0.3516], ["Ga", 0.5, 0.0, 0.3516], ["Ga", 0.6667, 0.3333, 0.3516], ["Ga", 0.8333, 0.6667, 0.3516], ["Ga", 0.8333, 0.1667, 0.3516], ["N", 0.1667, 0.6667, 0.3388], ["N", 0.3333, 1.0, 0.3388], ["N", 0.1667, 0.1667, 0.3388], ["N", 0.3333, 0.5, 0.3388], ["N", 0.5, 0.8333, 0.3388], ["N", 0.5, 0.3333, 0.3388], ["N", 0.6667, 0.6667, 0.3388], ["N", 0.8333, 1.0, 0.3388], ["N", 0.6667, 0.1667, 0.3388], ["N", 0.8333, 0.5, 0.3388], ["N", 0.0, 0.8333, 0.3388], ["N", 1.0, 0.3333, 0.3388], ["H", 0.3333, 1.0, 0.3186], ["H", 0.1667, 0.1667, 0.3186], ["H", 0.3333, 0.5, 0.3186], ["H", 0.5, 0.8333, 0.3186], ["H", 0.6667, 0.6667, 0.3186], ["H", 0.6667, 0.1667, 0.3186], ["H", 0.8333, 0.5, 0.3186], ["H", 0.0, 0.8333, 0.3186], ["H", 1.0, 0.3333, 0.3186], ["Ga", 0.9917, 0.498, 0.0004], ["Ga", 0.1715, 0.835, 0.0002], ["Ga", 0.9999, 0.003, 0.0013], ["Ga", 0.1607, 0.3372, 0.9976], ["Ga", 0.3347, 0.6659, 0.0089], ["Ga", 0.3336, 0.163, 0.9961], ["Ga", 0.4964, 0.4975, 0.9978], ["Ga", 0.6679, 0.8313, 0.0005], ["Ga", 0.5015, 0.0028, 0.9993], ["Ga", 0.6675, 0.3367, 0.9989], ["Ga", 0.8312, 0.6687, 0.9987], ["Ga", 0.8293, 0.1626, 0.0037], ["N", 0.1642, 0.6639, 0.0124], ["N", 0.3349, 0.0001, 0.013], ["N", 0.1693, 0.1724, 0.0109], ["N", 0.3298, 0.4965, 0.0133], ["N", 0.502, 0.8358, 0.0125], ["N", 0.4975, 0.3311, 0.0111], ["N", 0.6621, 0.6638, 0.0125], ["N", 0.8313, 0.9959, 0.0149], ["N", 0.6633, 0.1683, 0.0128], ["N", 0.8304, 0.5018, 0.0136], ["N", 0.0036, 0.8354, 0.012], ["N", 0.9961, 0.3341, 0.013], ["Ga", 0.1638, 0.6664, 0.0526], ["Ga", 0.3337, 0.0012, 0.0514], ["Ga", 0.1683, 0.168, 0.0505], ["Ga", 0.3332, 0.4964, 0.0524], ["Ga", 0.5032, 0.8367, 0.0526], ["Ga", 0.4995, 0.3324, 0.0504], ["Ga", 0.6661, 0.6655, 0.0512], ["Ga", 0.8335, 0.9991, 0.0528], ["Ga", 0.6657, 0.1678, 0.0517], ["Ga", 0.8321, 0.5, 0.0517], ["Ga", 0.9998, 0.8331, 0.0513], ["Ga", 0.0007, 0.334, 0.0518], ["N", 0.0, 0.5, 0.0644], ["N", 0.1667, 0.8333, 0.0644], ["N", 0.0, 0.0, 0.0644], ["N", 0.1667, 0.3333, 0.0644], ["N", 0.3333, 0.6667, 0.0644], ["N", 0.3333, 0.1667, 0.0644], ["N", 0.5, 0.5, 0.0644], ["N", 0.6667, 0.8333, 0.0644], ["N", 0.5, 0.0, 0.0644], ["N", 0.6667, 0.3333, 0.0644], ["N", 0.8333, 0.6667, 0.0644], ["N", 0.8333, 0.1667, 0.0644], ["Ga", 0.0, 0.5, 0.1034], ["Ga", 0.1667, 0.8333, 0.1034], ["Ga", 0.0, 0.0, 0.1034], ["Ga", 0.1667, 0.3333, 0.1034], ["Ga", 0.3333, 0.6667, 0.1034], ["Ga", 0.3333, 0.1667, 0.1034], ["Ga", 0.5, 0.5, 0.1034], ["Ga", 0.6667, 0.8333, 0.1034], ["Ga", 0.5, 0.0, 0.1034], ["Ga", 0.6667, 0.3333, 0.1034], ["Ga", 0.8333, 0.6667, 0.1034], ["Ga", 0.8333, 0.1667, 0.1034], ["N", 0.1667, 0.6667, 0.1161], ["N", 0.3333, 1.0, 0.1161], ["N", 0.1667, 0.1667, 0.1161], ["N", 0.3333, 0.5, 0.1161], ["N", 0.5, 0.8333, 0.1161], ["N", 0.5, 0.3333, 0.1161], ["N", 0.6667, 0.6667, 0.1161], ["N", 0.8333, 1.0, 0.1161], ["N", 0.6667, 0.1667, 0.1161], ["N", 0.8333, 0.5, 0.1161], ["N", 0.0, 0.8333, 0.1161], ["N", 1.0, 0.3333, 0.1161], ["Ga", 0.1667, 0.6667, 0.155], ["Ga", 0.3333, 1.0, 0.155], ["Ga", 0.1667, 0.1667, 0.155], ["Ga", 0.3333, 0.5, 0.155], ["Ga", 0.5, 0.8333, 0.155], ["Ga", 0.5, 0.3333, 0.155], ["Ga", 0.6667, 0.6667, 0.155], ["Ga", 0.8333, 1.0, 0.155], ["Ga", 0.6667, 0.1667, 0.155], ["Ga", 0.8333, 0.5, 0.155], ["Ga", 0.0, 0.8333, 0.155], ["Ga", 1.0, 0.3333, 0.155], ["N", 0.0, 0.5, 0.1678], ["N", 0.1667, 0.8333, 0.1678], ["N", 0.0, 0.0, 0.1678], ["N", 0.1667, 0.3333, 0.1678], ["N", 0.3333, 0.6667, 0.1678], ["N", 0.3333, 0.1667, 0.1678], ["N", 0.5, 0.5, 0.1678], ["N", 0.6667, 0.8333, 0.1678], ["N", 0.5, 0.0, 0.1678], ["N", 0.6667, 0.3333, 0.1678], ["N", 0.8333, 0.6667, 0.1678], ["N", 0.8333, 0.1667, 0.1678], ["Ga", 0.0, 0.5, 0.2067], ["Ga", 0.1667, 0.8333, 0.2067], ["Ga", 0.0, 0.0, 0.2067], ["Ga", 0.1667, 0.3333, 0.2067], ["Ga", 0.3333, 0.6667, 0.2067], ["Ga", 0.3333, 0.1667, 0.2067], ["Ga", 0.5, 0.5, 0.2067], ["Ga", 0.6667, 0.8333, 0.2067], ["Ga", 0.5, 0.0, 0.2067], ["Ga", 0.6667, 0.3333, 0.2067], ["Ga", 0.8333, 0.6667, 0.2067], ["Ga", 0.8333, 0.1667, 0.2067], ["N", 0.1667, 0.6667, 0.2195], ["N", 0.3333, 1.0, 0.2195], ["N", 0.1667, 0.1667, 0.2195], ["N", 0.3333, 0.5, 0.2195], ["N", 0.5, 0.8333, 0.2195], ["N", 0.5, 0.3333, 0.2195], ["N", 0.6667, 0.6667, 0.2195], ["N", 0.8333, 1.0, 0.2195], ["N", 0.6667, 0.1667, 0.2195], ["N", 0.8333, 0.5, 0.2195], ["N", 0.0, 0.8333, 0.2195], ["N", 1.0, 0.3333, 0.2195], ["H", 0.3333, 1.0, 0.2398], ["H", 0.1667, 0.1667, 0.2398], ["H", 0.3333, 0.5, 0.2398], ["H", 0.5, 0.8333, 0.2398], ["H", 0.6667, 0.6667, 0.2398], ["H", 0.6667, 0.1667, 0.2398], ["H", 0.8333, 0.5, 0.2398], ["H", 0.0, 0.8333, 0.2398], ["H", 1.0, 0.3333, 0.2398], ["Sr", 0.0079, 0.8259, 0.6199], ["N", 0.2911, 0.5114, 0.6955], ["N", 0.8309, 0.6625, 0.962], ["Sr", 0.4945, 0.6751, 0.8681], ["Sr", 0.7949, 0.3862, 0.6946], ["O", 0.9865, 0.5641, 0.7157], ["O", 0.8067, 0.3177, 0.8843], ["O", 0.9682, 0.0033, 0.9647], ["O", 0.5089, 0.9267, 0.8644], ["O", 0.251, 0.7618, 0.8248], ["Sr", 0.2279, 0.6121, 0.9435], ["Si", 0.0564, 0.5023, 0.6361], ["N", 0.3196, 0.1465, 0.8049], ["N", 0.1624, 0.5156, 0.7956], ["Sr", 0.7504, 0.3934, 0.8407], ["N", 0.4714, 0.4284, 0.8994], ["Si", 0.9133, 0.2088, 0.67], ["O", 0.1685, 0.1012, 0.634], ["Sr", 0.3535, 0.8232, 0.6227], ["O", 0.8106, 0.1256, 0.9681], ["O", 0.2268, 0.5768, 0.6455], ["O", 0.8814, 0.8796, 0.7004], ["Sr", 0.3781, 0.0209, 0.8432], ["Si", 0.3692, 0.6156, 0.6681], ["O", 0.1012, 0.2527, 0.8125], ["Si", 0.3454, 0.989, 0.9506], ["O", 0.5502, 0.1038, 0.8044], ["Sr", 0.896, 0.7076, 0.7326], ["O", 0.946, 0.5799, 0.8665], ["O", 0.7048, 0.364, 0.9619], ["Sr", 0.3538, 0.2373, 0.7396], ["O", 0.2326, 0.9426, 0.7144], ["Si", 0.2073, 0.3358, 0.7005], ["O", 0.8512, 0.0708, 0.6511], ["Sr", 0.5557, 0.9349, 0.9127], ["Sr", 0.4664, 0.0311, 0.6896], ["O", 0.0594, 0.2325, 0.6841], ["O", 0.1702, 0.3005, 0.7318], ["N", 0.94, 0.3498, 0.6515], ["Sr", 0.5307, 0.6549, 0.7335], ["O", 0.5112, 0.5071, 0.7708], ["N", 0.5076, 0.6153, 0.6544], ["N", 0.0726, 0.4991, 0.9039], ["Si", 0.5061, 0.393, 0.8703], ["O", 0.9243, 0.8115, 0.8192], ["O", 0.1053, 0.8568, 0.762], ["Sr", 0.2907, 0.3078, 0.937], ["N", 0.8257, 0.5161, 0.9176], ["O", 0.9692, 0.2814, 0.7687], ["N", 0.6341, 0.2377, 0.5963], ["Sr", 0.0413, 0.3296, 0.8616], ["O", 0.5187, 0.2566, 0.8651], ["Si", 0.1296, 0.1565, 0.6079], ["O", 0.4882, 0.9933, 0.9622], ["O", 0.9916, 0.9332, 0.8958], ["Sr", 0.1717, 0.7176, 0.6877], ["O", 0.2819, 0.7668, 0.7431], ["Sr", 0.7603, 0.2839, 0.7768], ["Sr", 0.0242, 0.6783, 0.7987], ["Si", 0.8365, 0.5219, 0.9513], ["O", 0.5658, 0.5008, 0.8454], ["O", 0.594, 0.2904, 0.6605], ["Sr", 0.0321, 0.8615, 0.9379], ["O", 0.2119, 0.8372, 0.9633], ["Sr", 0.4732, 0.5463, 0.6093], ["Sr", 0.7183, 0.0563, 0.8397], ["Sr", 0.4115, 0.1447, 0.6262], ["O", 0.0148, 0.6223, 0.6442], ["O", 0.4067, 0.6977, 0.9106], ["N", 0.9768, 0.041, 0.5949], ["N", 0.2495, 0.3083, 0.595], ["Si", 0.8249, 0.9996, 0.954], ["O", 0.1456, 0.3684, 0.9621], ["Si", 0.6308, 0.4637, 0.7604], ["Sr", 0.5214, 0.4352, 0.6809], ["Sr", 0.121, 0.0248, 0.6804], ["O", 0.4246, 0.7833, 0.6765], ["O", 0.4429, 0.6854, 0.8116], ["O", 0.1981, 0.8642, 0.5957], ["Sr", 0.694, 0.7119, 0.7971], ["Sr", 0.4771, 0.8701, 0.778], ["Si", 0.9184, 0.4834, 0.8942], ["O", 0.7891, 0.6388, 0.5981], ["Si", 0.0291, 0.3398, 0.7996], ["O", 0.8002, 0.1676, 0.695], ["Si", 0.4394, 0.1367, 0.7865], ["N", 0.3282, 0.1279, 0.9589], ["O", 0.9768, 0.5143, 0.9633], ["Sr", 0.9321, 0.2999, 0.9357], ["N", 0.6894, 0.8677, 0.7597], ["Sr", 0.3547, 0.3973, 0.8091], ["O", 0.2961, 0.9519, 0.6575], ["O", 0.345, 0.9651, 0.9185], ["Si", 0.8665, 0.9728, 0.8935], ["Si", 0.25, 0.8977, 0.7453], ["O", 0.257, 0.5461, 0.848], ["O", 0.547, 0.2944, 0.7719], ["Sr", 0.2285, 0.7101, 0.8782], ["Sr", 0.8214, 0.1618, 0.6109], ["O", 0.4083, 0.6948, 0.5923], ["Sr", 0.6995, 0.8566, 0.672], ["N", 0.8899, 0.3135, 0.819], ["N", 0.3947, 0.0367, 0.7583], ["N", 0.7853, 0.5463, 0.7765], ["Sr", 0.7666, 0.4409, 0.6249], ["N", 0.623, 0.4667, 0.7262], ["O", 0.299, 0.2589, 0.6932], ["N", 0.5635, 0.077, 0.5966], ["O", 0.7235, 0.8188, 0.8866], ["N", 0.8337, 0.0355, 0.9216], ["Sr", 0.1322, 0.5033, 0.7438], ["Sr", 0.6252, 0.647, 0.9319], ["Sr", 0.0684, 0.0263, 0.7977], ["Sr", 0.8765, 0.7499, 0.8637], ["O", 0.0185, 0.4723, 0.6029], ["O", 0.6861, 0.852, 0.9632], ["Sr", 0.5893, 0.2791, 0.917], ["Si", 0.2754, 0.6274, 0.8193], ["O", 0.4636, 0.4928, 0.9626], ["Sr", 0.8807, 0.0641, 0.7334], ["O", 0.8969, 0.0772, 0.8684]]}, "structure_after_r2scan": {"lattice_angstrom": [[9.567, 5.524, 0.0], [-9.567, 5.524, 0.0], [0.0, 0.0, 50.255]], "sites_fractional": [["Ga", 0.008, 0.4997, 0.5638], ["Ga", 0.172, 0.8345, 0.5599], ["Ga", 0.0005, 0.0012, 0.5589], ["Ga", 0.1733, 0.3275, 0.5607], ["Ga", 0.3396, 0.6706, 0.5586], ["Ga", 0.324, 0.156, 0.5632], ["Ga", 0.5009, 0.4947, 0.5498], ["Ga", 0.662, 0.8354, 0.5578], ["Ga", 0.5059, 0.006, 0.5598], ["Ga", 0.6661, 0.3175, 0.561], ["Ga", 0.8308, 0.6623, 0.5611], ["Ga", 0.8348, 0.1663, 0.5473], ["N", 0.1666, 0.6617, 0.5473], ["N", 0.3365, 0.9989, 0.5457], ["N", 0.1667, 0.1642, 0.5444], ["N", 0.3336, 0.4983, 0.5452], ["N", 0.5005, 0.8386, 0.5447], ["N", 0.5014, 0.3264, 0.5468], ["N", 0.6676, 0.6677, 0.5458], ["N", 0.8324, 0.9963, 0.5442], ["N", 0.6676, 0.1645, 0.5425], ["N", 0.8359, 0.4935, 0.5491], ["N", 0.9984, 0.8294, 0.547], ["N", 0.0061, 0.3352, 0.5475], ["Ga", 0.1662, 0.6668, 0.508], ["Ga", 0.3332, 0.9995, 0.5076], ["Ga", 0.1674, 0.1661, 0.5069], ["Ga", 0.3312, 0.5, 0.5062], ["Ga", 0.4999, 0.8351, 0.5066], ["Ga", 0.4994, 0.3285, 0.5069], ["Ga", 0.6696, 0.6691, 0.5062], ["Ga", 0.8338, 0.9965, 0.5053], ["Ga", 0.663, 0.1659, 0.5048], ["Ga", 0.834, 0.4987, 0.5088], ["Ga", 0.0006, 0.8329, 0.508], ["Ga", 0.0054, 0.3385, 0.5067], ["N", 0.0, 0.5, 0.4939], ["N", 0.1667, 0.8333, 0.4939], ["N", 0.0, 0.0, 0.4939], ["N", 0.1667, 0.3333, 0.4939], ["N", 0.3333, 0.6667, 0.4939], ["N", 0.3333, 0.1667, 0.4939], ["N", 0.5, 0.5, 0.4939], ["N", 0.6667, 0.8333, 0.4939], ["N", 0.5, 0.0, 0.4939], ["N", 0.6667, 0.3333, 0.4939], ["N", 0.8333, 0.6667, 0.4939], ["N", 0.8333, 0.1667, 0.4939], ["Ga", 0.0, 0.5, 0.4549], ["Ga", 0.1667, 0.8333, 0.4549], ["Ga", 0.0, 0.0, 0.4549], ["Ga", 0.1667, 0.3333, 0.4549], ["Ga", 0.3333, 0.6667, 0.4549], ["Ga", 0.3333, 0.1667, 0.4549], ["Ga", 0.5, 0.5, 0.4549], ["Ga", 0.6667, 0.8333, 0.4549], ["Ga", 0.5, 0.0, 0.4549], ["Ga", 0.6667, 0.3333, 0.4549], ["Ga", 0.8333, 0.6667, 0.4549], ["Ga", 0.8333, 0.1667, 0.4549], ["N", 0.1667, 0.6667, 0.4422], ["N", 0.3333, 1.0, 0.4422], ["N", 0.1667, 0.1667, 0.4422], ["N", 0.3333, 0.5, 0.4422], ["N", 0.5, 0.8333, 0.4422], ["N", 0.5, 0.3333, 0.4422], ["N", 0.6667, 0.6667, 0.4422], ["N", 0.8333, 1.0, 0.4422], ["N", 0.6667, 0.1667, 0.4422], ["N", 0.8333, 0.5, 0.4422], ["N", 0.0, 0.8333, 0.4422], ["N", 1.0, 0.3333, 0.4422], ["Ga", 0.1667, 0.6667, 0.4033], ["Ga", 0.3333, 1.0, 0.4033], ["Ga", 0.1667, 0.1667, 0.4033], ["Ga", 0.3333, 0.5, 0.4033], ["Ga", 0.5, 0.8333, 0.4033], ["Ga", 0.5, 0.3333, 0.4033], ["Ga", 0.6667, 0.6667, 0.4033], ["Ga", 0.8333, 1.0, 0.4033], ["Ga", 0.6667, 0.1667, 0.4033], ["Ga", 0.8333, 0.5, 0.4033], ["Ga", 0.0, 0.8333, 0.4033], ["Ga", 1.0, 0.3333, 0.4033], ["N", 0.0, 0.5, 0.3905], ["N", 0.1667, 0.8333, 0.3905], ["N", 0.0, 0.0, 0.3905], ["N", 0.1667, 0.3333, 0.3905], ["N", 0.3333, 0.6667, 0.3905], ["N", 0.3333, 0.1667, 0.3905], ["N", 0.5, 0.5, 0.3905], ["N", 0.6667, 0.8333, 0.3905], ["N", 0.5, 0.0, 0.3905], ["N", 0.6667, 0.3333, 0.3905], ["N", 0.8333, 0.6667, 0.3905], ["N", 0.8333, 0.1667, 0.3905], ["Ga", 0.0, 0.5, 0.3516], ["Ga", 0.1667, 0.8333, 0.3516], ["Ga", 0.0, 0.0, 0.3516], ["Ga", 0.1667, 0.3333, 0.3516], ["Ga", 0.3333, 0.6667, 0.3516], ["Ga", 0.3333, 0.1667, 0.3516], ["Ga", 0.5, 0.5, 0.3516], ["Ga", 0.6667, 0.8333, 0.3516], ["Ga", 0.5, 0.0, 0.3516], ["Ga", 0.6667, 0.3333, 0.3516], ["Ga", 0.8333, 0.6667, 0.3516], ["Ga", 0.8333, 0.1667, 0.3516], ["N", 0.1667, 0.6667, 0.3388], ["N", 0.3333, 1.0, 0.3388], ["N", 0.1667, 0.1667, 0.3388], ["N", 0.3333, 0.5, 0.3388], ["N", 0.5, 0.8333, 0.3388], ["N", 0.5, 0.3333, 0.3388], ["N", 0.6667, 0.6667, 0.3388], ["N", 0.8333, 1.0, 0.3388], ["N", 0.6667, 0.1667, 0.3388], ["N", 0.8333, 0.5, 0.3388], ["N", 0.0, 0.8333, 0.3388], ["N", 1.0, 0.3333, 0.3388], ["H", 0.3333, 1.0, 0.3186], ["H", 0.1667, 0.1667, 0.3186], ["H", 0.3333, 0.5, 0.3186], ["H", 0.5, 0.8333, 0.3186], ["H", 0.6667, 0.6667, 0.3186], ["H", 0.6667, 0.1667, 0.3186], ["H", 0.8333, 0.5, 0.3186], ["H", 0.0, 0.8333, 0.3186], ["H", 1.0, 0.3333, 0.3186], ["Ga", 0.9916, 0.5001, 0.0], ["Ga", 0.1713, 0.8371, 0.0001], ["Ga", 0.9997, 0.0049, 0.001], ["Ga", 0.1606, 0.3393, 0.9975], ["Ga", 0.3346, 0.6673, 0.0084], ["Ga", 0.333, 0.1645, 0.9962], ["Ga", 0.4969, 0.4998, 0.9978], ["Ga", 0.6681, 0.8334, 0.0003], ["Ga", 0.5015, 0.0051, 0.999], ["Ga", 0.6681, 0.3398, 0.9985], ["Ga", 0.8316, 0.6716, 0.9987], ["Ga", 0.8295, 0.1649, 0.0035], ["N", 0.1643, 0.6658, 0.0124], ["N", 0.3351, 0.0016, 0.0131], ["N", 0.1687, 0.1741, 0.0109], ["N", 0.33, 0.4983, 0.0134], ["N", 0.502, 0.8377, 0.0124], ["N", 0.4982, 0.3331, 0.0111], ["N", 0.6624, 0.6664, 0.0126], ["N", 0.8315, 0.9981, 0.0148], ["N", 0.6636, 0.1707, 0.0126], ["N", 0.8309, 0.5039, 0.0136], ["N", 0.0044, 0.8382, 0.0121], ["N", 0.9961, 0.3364, 0.013], ["Ga", 0.1638, 0.6665, 0.0523], ["Ga", 0.3338, 0.0014, 0.0513], ["Ga", 0.1681, 0.1682, 0.0504], ["Ga", 0.3332, 0.4967, 0.0522], ["Ga", 0.5032, 0.8369, 0.0523], ["Ga", 0.4996, 0.3327, 0.0502], ["Ga", 0.6661, 0.6658, 0.0511], ["Ga", 0.8336, 0.9993, 0.0526], ["Ga", 0.6656, 0.1681, 0.0515], ["Ga", 0.832, 0.5001, 0.0516], ["Ga", 1.0, 0.8337, 0.0511], ["Ga", 0.0006, 0.3343, 0.0516], ["N", 0.0, 0.5, 0.0644], ["N", 0.1667, 0.8333, 0.0644], ["N", 0.0, 0.0, 0.0644], ["N", 0.1667, 0.3333, 0.0644], ["N", 0.3333, 0.6667, 0.0644], ["N", 0.3333, 0.1667, 0.0644], ["N", 0.5, 0.5, 0.0644], ["N", 0.6667, 0.8333, 0.0644], ["N", 0.5, 0.0, 0.0644], ["N", 0.6667, 0.3333, 0.0644], ["N", 0.8333, 0.6667, 0.0644], ["N", 0.8333, 0.1667, 0.0644], ["Ga", 0.0, 0.5, 0.1034], ["Ga", 0.1667, 0.8333, 0.1034], ["Ga", 0.0, 0.0, 0.1034], ["Ga", 0.1667, 0.3333, 0.1034], ["Ga", 0.3333, 0.6667, 0.1034], ["Ga", 0.3333, 0.1667, 0.1034], ["Ga", 0.5, 0.5, 0.1034], ["Ga", 0.6667, 0.8333, 0.1034], ["Ga", 0.5, 0.0, 0.1034], ["Ga", 0.6667, 0.3333, 0.1034], ["Ga", 0.8333, 0.6667, 0.1034], ["Ga", 0.8333, 0.1667, 0.1034], ["N", 0.1667, 0.6667, 0.1161], ["N", 0.3333, 1.0, 0.1161], ["N", 0.1667, 0.1667, 0.1161], ["N", 0.3333, 0.5, 0.1161], ["N", 0.5, 0.8333, 0.1161], ["N", 0.5, 0.3333, 0.1161], ["N", 0.6667, 0.6667, 0.1161], ["N", 0.8333, 1.0, 0.1161], ["N", 0.6667, 0.1667, 0.1161], ["N", 0.8333, 0.5, 0.1161], ["N", 0.0, 0.8333, 0.1161], ["N", 1.0, 0.3333, 0.1161], ["Ga", 0.1667, 0.6667, 0.155], ["Ga", 0.3333, 1.0, 0.155], ["Ga", 0.1667, 0.1667, 0.155], ["Ga", 0.3333, 0.5, 0.155], ["Ga", 0.5, 0.8333, 0.155], ["Ga", 0.5, 0.3333, 0.155], ["Ga", 0.6667, 0.6667, 0.155], ["Ga", 0.8333, 1.0, 0.155], ["Ga", 0.6667, 0.1667, 0.155], ["Ga", 0.8333, 0.5, 0.155], ["Ga", 0.0, 0.8333, 0.155], ["Ga", 1.0, 0.3333, 0.155], ["N", 0.0, 0.5, 0.1678], ["N", 0.1667, 0.8333, 0.1678], ["N", 0.0, 0.0, 0.1678], ["N", 0.1667, 0.3333, 0.1678], ["N", 0.3333, 0.6667, 0.1678], ["N", 0.3333, 0.1667, 0.1678], ["N", 0.5, 0.5, 0.1678], ["N", 0.6667, 0.8333, 0.1678], ["N", 0.5, 0.0, 0.1678], ["N", 0.6667, 0.3333, 0.1678], ["N", 0.8333, 0.6667, 0.1678], ["N", 0.8333, 0.1667, 0.1678], ["Ga", 0.0, 0.5, 0.2067], ["Ga", 0.1667, 0.8333, 0.2067], ["Ga", 0.0, 0.0, 0.2067], ["Ga", 0.1667, 0.3333, 0.2067], ["Ga", 0.3333, 0.6667, 0.2067], ["Ga", 0.3333, 0.1667, 0.2067], ["Ga", 0.5, 0.5, 0.2067], ["Ga", 0.6667, 0.8333, 0.2067], ["Ga", 0.5, 0.0, 0.2067], ["Ga", 0.6667, 0.3333, 0.2067], ["Ga", 0.8333, 0.6667, 0.2067], ["Ga", 0.8333, 0.1667, 0.2067], ["N", 0.1667, 0.6667, 0.2195], ["N", 0.3333, 1.0, 0.2195], ["N", 0.1667, 0.1667, 0.2195], ["N", 0.3333, 0.5, 0.2195], ["N", 0.5, 0.8333, 0.2195], ["N", 0.5, 0.3333, 0.2195], ["N", 0.6667, 0.6667, 0.2195], ["N", 0.8333, 1.0, 0.2195], ["N", 0.6667, 0.1667, 0.2195], ["N", 0.8333, 0.5, 0.2195], ["N", 0.0, 0.8333, 0.2195], ["N", 1.0, 0.3333, 0.2195], ["H", 0.3333, 1.0, 0.2398], ["H", 0.1667, 0.1667, 0.2398], ["H", 0.3333, 0.5, 0.2398], ["H", 0.5, 0.8333, 0.2398], ["H", 0.6667, 0.6667, 0.2398], ["H", 0.6667, 0.1667, 0.2398], ["H", 0.8333, 0.5, 0.2398], ["H", 0.0, 0.8333, 0.2398], ["H", 1.0, 0.3333, 0.2398], ["Sr", 0.0058, 0.8277, 0.6193], ["N", 0.2744, 0.501, 0.6974], ["N", 0.8327, 0.6694, 0.9621], ["Sr", 0.4913, 0.6789, 0.8671], ["Sr", 0.7975, 0.388, 0.6902], ["O", 0.975, 0.5582, 0.7165], ["O", 0.798, 0.3215, 0.8853], ["O", 0.9665, 0.0044, 0.9645], ["O", 0.5067, 0.9258, 0.8638], ["O", 0.2432, 0.7586, 0.8249], ["Sr", 0.2262, 0.6145, 0.9425], ["Si", 0.0529, 0.4987, 0.6364], ["N", 0.3113, 0.1429, 0.8065], ["N", 0.1589, 0.512, 0.7958], ["Sr", 0.7376, 0.3914, 0.84], ["N", 0.4736, 0.4321, 0.9004], ["Si", 0.9081, 0.2011, 0.6692], ["O", 0.1899, 0.1193, 0.6338], ["Sr", 0.3531, 0.8261, 0.6232], ["O", 0.8125, 0.1302, 0.968], ["O", 0.2236, 0.5773, 0.6468], ["O", 0.8837, 0.8789, 0.7], ["Sr", 0.3729, 0.0209, 0.8436], ["Si", 0.3579, 0.6118, 0.6712], ["O", 0.0869, 0.2471, 0.813], ["Si", 0.344, 0.9921, 0.9505], ["O", 0.5432, 0.102, 0.8046], ["Sr", 0.8816, 0.7014, 0.733], ["O", 0.9396, 0.5784, 0.8657], ["O", 0.7055, 0.3705, 0.9616], ["Sr", 0.3427, 0.229, 0.7396], ["O", 0.2161, 0.9337, 0.716], ["Si", 0.1959, 0.3252, 0.7009], ["O", 0.8469, 0.063, 0.6504], ["Sr", 0.5552, 0.939, 0.9114], ["Sr", 0.4521, 0.0002, 0.6966], ["O", 0.0519, 0.222, 0.6837], ["O", 0.1522, 0.2817, 0.7319], ["N", 0.9391, 0.3429, 0.6509], ["Sr", 0.5062, 0.6448, 0.7343], ["O", 0.498, 0.5034, 0.772], ["N", 0.4979, 0.6182, 0.6571], ["N", 0.068, 0.5013, 0.9035], ["Si", 0.4985, 0.3926, 0.8708], ["O", 0.9104, 0.808, 0.8201], ["O", 0.0916, 0.8478, 0.7637], ["Sr", 0.2927, 0.3121, 0.937], ["N", 0.8281, 0.5292, 0.9174], ["O", 0.9612, 0.2817, 0.7688], ["N", 0.6492, 0.2288, 0.5963], ["Sr", 0.0295, 0.3315, 0.8607], ["O", 0.509, 0.2551, 0.8656], ["Si", 0.1448, 0.1555, 0.6059], ["O", 0.4878, 0.9986, 0.962], ["O", 0.9886, 0.9395, 0.895], ["Sr", 0.1553, 0.7121, 0.6878], ["O", 0.2723, 0.763, 0.7441], ["Sr", 0.7519, 0.2847, 0.7759], ["Sr", 0.0112, 0.6708, 0.8001], ["Si", 0.8378, 0.5292, 0.9511], ["O", 0.5552, 0.4986, 0.8457], ["O", 0.6115, 0.3306, 0.6568], ["Sr", 0.0328, 0.8656, 0.9368], ["O", 0.2109, 0.8398, 0.9633], ["Sr", 0.4214, 0.525, 0.6132], ["Sr", 0.7124, 0.0531, 0.8373], ["Sr", 0.4265, 0.152, 0.6285], ["O", 0.0051, 0.6122, 0.6463], ["O", 0.4047, 0.7014, 0.9099], ["N", 0.9898, 0.0261, 0.5953], ["N", 0.2023, 0.3217, 0.5974], ["Si", 0.824, 0.0028, 0.9537], ["O", 0.1464, 0.3724, 0.9621], ["Si", 0.6168, 0.46, 0.7617], ["Sr", 0.5175, 0.4391, 0.6818], ["Sr", 0.1232, 0.0244, 0.6791], ["O", 0.4095, 0.7736, 0.6822], ["O", 0.438, 0.6867, 0.8122], ["O", 0.1855, 0.8354, 0.5958], ["Sr", 0.6834, 0.7105, 0.7969], ["Sr", 0.4679, 0.869, 0.7785], ["Si", 0.9142, 0.4875, 0.8939], ["O", 0.8014, 0.6473, 0.5969], ["Si", 0.021, 0.3388, 0.7996], ["O", 0.792, 0.161, 0.6937], ["Si", 0.4294, 0.1337, 0.7873], ["N", 0.3251, 0.1296, 0.9592], ["O", 0.9763, 0.5176, 0.9631], ["Sr", 0.931, 0.3026, 0.935], ["N", 0.6746, 0.8613, 0.7583], ["Sr", 0.3426, 0.392, 0.8099], ["O", 0.3074, 0.9563, 0.66], ["O", 0.3405, 0.9665, 0.9185], ["Si", 0.8619, 0.9768, 0.8931], ["Si", 0.2353, 0.8905, 0.7468], ["O", 0.2514, 0.5448, 0.8483], ["O", 0.5345, 0.29, 0.7724], ["Sr", 0.224, 0.7098, 0.8777], ["Sr", 0.8493, 0.1651, 0.6093], ["O", 0.3941, 0.6912, 0.5927], ["Sr", 0.6949, 0.8554, 0.6734], ["N", 0.8816, 0.3166, 0.8186], ["N", 0.3809, 0.0319, 0.7593], ["N", 0.7711, 0.5411, 0.7781], ["Sr", 0.7732, 0.4469, 0.621], ["N", 0.6097, 0.4644, 0.7275], ["O", 0.2942, 0.2562, 0.6936], ["N", 0.563, 0.0758, 0.5957], ["O", 0.7189, 0.822, 0.887], ["N", 0.8322, 0.0397, 0.9216], ["Sr", 0.1223, 0.4976, 0.7435], ["Sr", 0.6251, 0.6511, 0.9314], ["Sr", 0.061, 0.0228, 0.7987], ["Sr", 0.8675, 0.7468, 0.8647], ["O", 0.0171, 0.4771, 0.6032], ["O", 0.6852, 0.8556, 0.9632], ["Sr", 0.5913, 0.2852, 0.9169], ["Si", 0.2695, 0.6255, 0.8194], ["O", 0.4647, 0.4974, 0.9628], ["Sr", 0.8793, 0.0639, 0.7325], ["O", 0.8867, 0.0799, 0.8682]]}, "definitions": "The barrier for holes is the channel's valence edge less the insulator's, and that for electrons is the insulator's conduction edge less the channel's. By our own rule, the glass's valence edge passes over one filled level for every 20 anions, which in oxides usually puts it 0.2 to 0.7 eV under the highest, and with nitrogen can put it further. Its conduction edge passes over up to as many empty levels that are spread over fewer than ten atoms.", "run_times": ["r²SCAN and HSE06 on the channel's crystal (4 atoms): 11 s on 16 vCPUs (Intel Xeon).", "melt, quench and vibrations of the glass with PET-MAD, 6 runs (113 atoms): 2,794 to 3,001 s each on 4 vCPUs (AMD EPYC).", "r²SCAN relaxation of the glass in the DFT code, 6 runs (113 atoms): 117 to 831 s each on 16 vCPUs (AMD EPYC, Intel Xeon).", "levels of the glass in the DFT code, once with HSE06 and twice with dielectric-dependent PBE0, 6 runs (113 atoms): 263 to 908 s each on 16 vCPUs (AMD EPYC, Intel Xeon).", "melt and quench of the insulator on the channel with PET-MAD, 10 runs (289 atoms): 838 to 3,584 s each on 16 vCPUs (AMD EPYC, Intel Xeon).", "r²SCAN relaxation of the stack in the DFT code, 10 runs (379 atoms): 391 to 1,205 s each on 16 vCPUs (AMD EPYC, Intel Xeon)."]}